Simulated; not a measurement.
{"material": "amorphous Si₃N₄", "defect": "In in place of Si", "method": "These results are calculated by density functional theory, in the hybrid HSE06 unless a key names another functional. The film is modelled by 6 periodic cells, with no surface, which were chosen from 32 for a low energy, a wide gap and few dangling bonds. First learned NEP potentials quenched them from the melt at about 20 K/ps and a chosen density, with springs against gas molecules, and the learned PET-MAD-S 1.6 annealed those. r²SCAN then aged each by keeping whichever of over 100 local disturbances lowered it, and r²SCAN+rVV10 relaxed it to zero stress. Plain r²SCAN then relaxed its atoms once more. Each site is a random Si atom of a cell. The film only relaxes about the defect, and isn't melted or annealed with it, so an impurity that was there during growth may be bonded otherwise. Our plane-wave PAW DFT code relaxed each charge at fixed volume and spin, first in r²SCAN (500 eV) from distorted starts and from the neighbouring charges' structures, and then in HSE06 (450 eV) from the best of those, at Γ. Spin–orbit coupling and zero-point motion are left out. Charged cells have Kumagai and Oba's correction, and vertical levels that of Gake et al., both in our own code, with the film's dielectric constants from perturbation theory in r²SCAN, at Γ in one to three of its cells.", "known_error": "In our tests, mostly on vacancies, H and main-group guests in oxides and nitrides, a site's thermodynamic level in HSE06 moved by 0.05 eV in VASP at the same structures (root mean square), by 0.2 in a cell four times as large, and by 0.2 with 60% more starts, which moved a mean of six sites by 0.1. Most hardly moved, and a few by 1 eV or more. Those starts moved HSE06's vertical levels by 0.4 eV, and formation energies in both HSE06 and r²SCAN by 0.2, apart from two sites in Si₃N₄. Where we compared them, HSE06's gaps of such cells lay from about 1.5 eV under measured ones (SiO₂ and AlN) to about 1 over (Nb₂O₅), so whether a level near an edge is in a real film's gap isn't settled.", "check_against_measurements": "We found no measured level of an identified defect in an amorphous nitride. In HSE06, eleven vertical levels in amorphous oxides were 0.9 eV from measured absorption, photoemission and detrapping energies (root mean square), which misses our bar of 0.6, though an absorption also has the attraction that these leave out. The error in a change was 1.2 eV, against 2.1 for predicting none. HSE06's thermodynamic levels in two silicate glasses failed against redox potentials in melts: under 80% of pairs were in order, and changes were worse than predicting none. A melt compensates each charge and these cells don't, and the errors follow the defect's charge, by about 1 eV for each unit.", "definitions": "A level is the Fermi level at which two relaxed charges are equal in energy, whatever barrier lies between them. A vertical level keeps the atoms of its first charge, and has no attraction between electron and hole. Each method's edges are its own highest filled and lowest empty levels of the same cell with nothing added. They can be tail states, and they and the film's own traps can lie on the miscoordinated atoms that a fast quench leaves. U is the level at which a charge gains an electron less that at which it loses one. It is given only at sites where every carrier is on or beside the defect, and the spin on the In changes in both steps with no bond between anions made or broken, so its mean needn't be the difference of the mean levels. A carrier counts as spread if under about half of it lies in a sphere of 15 atoms' volume. So small a cell can't hold a shallow, hydrogen-like state. A state with no unpaired electron is spin-restricted. Each method has its own state of each charge, which is the lowest that it found, except that one with a spread carrier has to be 0.7 eV lower to count, and one with a carrier trapped elsewhere 0.5 eV. Charges that weren't tried can be lower, as the film itself can trap further carriers. A bond is any contact within 0.45 Å of the covalent radii's sum that no third atom bridges at over 80°. Formation energies have the Fermi level at the method's own valence edge, and exchange atoms with tetragonal In and Si. They leave out what the glass itself gained, where undoing the defect shows a gain. If the In held all the change, its formal valence would be the charge plus 4. An atom's spin or share is that in its Voronoi cell.", "charges_tried": ["0", "−1", "−2", "−3"], "site": "2 of 6", "place_angstrom": [6.01, 0.01, 8.06], "bonds_of_the_Si_that_was_there_in_r2scan": "N at 1.69, N at 1.72, N at 1.74, N at 1.85 Å", "the_host_cells_atoms_by_number_of_bonds_in_r2scan": {"N": {"2": 1, "3": 60, "4": 3}, "Si": {"4": 46, "5": 2}}, "structure_before_relaxing_made_from_the_r2scan_host": {"lattice_angstrom": [[10.619, -0.158, -0.106], [-0.158, 10.69, -0.141], [-0.106, -0.141, 10.479]], "positions_angstrom": {"N1": [0.55, 4.46, 7.62], "N2": [4.6, 6.64, 1.6], "N3": [0.06, 0.04, 9.48], "N4": [8.17, 7.61, 5.54], "N5": [5.01, 1.41, 7.91], "N6": [9.99, 6.92, 7.73], "N7": [3.79, 0.19, 2.84], "N8": [1.54, 6.43, 2.78], "N9": [5.34, 2.45, 2.53], "N10": [9.63, 4.79, 9.61], "N11": [8.57, 9.39, 0.23], "N12": [2.85, 2.61, 3.83], "N13": [8.96, 4.4, 1.33], "N14": [6.06, 8.9, 1.23], "N15": [9.39, 5.34, 3.94], "N16": [0.97, 1.73, 7.36], "N17": [8.9, 1.53, 7.37], "N18": [7.3, 2.91, 9.3], "N19": [1.65, 4.62, 5.12], "N20": [2.07, 8.1, 8.61], "N21": [0.48, 9.07, 1.73], "N22": [0.34, 3.34, 2.8], "N23": [2.88, 5.61, 7.9], "N24": [4.03, 3.67, 6.18], "N25": [1.42, 6.94, 6.08], "N26": [4.28, 9.87, 5.14], "N27": [3.47, 9.45, 0.34], "N28": [5.15, 1.53, 4.97], "N29": [1.36, 10.52, 4.1], "N30": [-0.05, 8.21, 4.43], "N31": [8.09, 2.64, 3.16], "N32": [10.11, 2.69, 4.92], "N33": [9.4, 1.93, 0.3], "N34": [3.03, 3.09, 8.62], "N35": [6.72, 2.96, 6.47], "N36": [8.3, 8.12, 2.8], "N37": [1.63, 1.11, 1.49], "N38": [6.93, 7.29, 7.66], "N39": [3.98, 5.3, 3.74], "N40": [2.85, 8.22, 4.15], "N41": [4.43, 7.19, 9.51], "N42": [4.89, 9.41, 8.45], "N43": [5.58, 4.73, 8.1], "N44": [5.77, 7.71, 4.06], "N45": [2.2, 6.57, 0.4], "N46": [4.1, 1.62, 0.25], "N47": [9.72, 0.06, 5.54], "N48": [6.36, 5.55, 5.37], "N49": [7.35, 0.08, 9.34], "N50": [6.81, -0.2, 6.52], "N51": [6.74, 5.3, 2.7], "N52": [0.83, 9.57, 6.78], "N53": [9.88, 0.44, 2.74], "N54": [7.0, 0.95, 1.13], "N55": [2.98, 3.95, 1.55], "N56": [4.83, 7.48, 6.45], "N57": [7.17, 5.92, -0.07], "N58": [9.87, 6.99, 0.83], "N59": [8.34, 4.55, 7.32], "N60": [5.41, 4.22, 0.36], "N61": [8.78, 9.35, 7.65], "N62": [2.68, 0.18, 8.81], "N63": [6.59, 10.54, 3.47], "N64": [0.72, 2.88, 10.04], "Si65": [0.19, 9.79, 5.16], "Si66": [4.62, 8.1, 0.63], "Si67": [0.58, 10.62, 2.52], "Si68": [3.36, 0.32, 1.18], "Si69": [1.91, 2.86, 2.38], "Si70": [5.16, 2.37, 6.41], "Si71": [3.22, 4.07, 4.69], "Si72": [8.54, 7.73, 7.23], "Si73": [5.89, 0.03, 5.09], "Si74": [6.84, 1.52, 2.72], "Si75": [4.31, 8.19, 5.04], "Si76": [7.69, 1.59, 10.31], "Si77": [8.51, -0.06, 6.72], "Si78": [5.98, 5.63, 1.19], "Si79": [5.6, 5.83, 3.87], "Si80": [3.21, 9.35, 9.07], "Si81": [0.13, 4.29, 4.31], "Si82": [1.45, 7.29, 4.33], "Si83": [6.7, 8.83, 2.92], "Si84": [3.69, 1.57, 9.02], "Si85": [9.71, 1.98, 3.33], "Si86": [8.93, 9.93, 9.21], "Si87": [9.95, 3.58, 0.15], "Si88": [8.23, 4.39, 2.87], "Si89": [1.65, 5.39, 6.66], "Si90": [4.47, 3.08, 1.15], "Si91": [3.94, 4.32, 7.79], "Si92": [1.3, 3.11, 8.44], "Si93": [10.22, 1.64, 6.21], "Si94": [6.99, 10.07, 0.37], "Si95": [4.25, 1.71, 3.57], "Si96": [9.39, 8.5, 1.46], "Si97": [3.05, 5.73, 2.02], "Si98": [9.09, 7.19, 4.14], "Si99": [6.51, 7.19, 5.89], "Si100": [0.37, 1.46, 0.15], "Si101": [1.14, 0.17, 8.07], "Si102": [8.85, 5.76, 0.32], "Si103": [7.93, 2.86, 7.65], "Si104": [2.77, 6.66, 9.3], "Si105": [0.94, 7.31, 1.36], "Si106": [5.31, 7.75, 8.09], "Si107": [6.71, 4.64, 6.7], "Si108": [2.96, 9.94, 4.0], "Si109": [6.38, 4.36, 9.57], "Si110": [0.9, 7.96, 7.35], "Si111": [9.78, 5.19, 8.0], "In112": [6.01, 0.01, 8.06]}}, "gap_in_hse06_ev": 4.48, "gap_in_r2scan_ev": 3.59, "levels": [{"charges": "0/−1", "above_valence_edge_in_hse06_ev": 0.69, "below_conduction_edge_in_hse06_ev": 3.79, "above_valence_edge_in_r2scan_ev": 0.19, "notes_on_hse06": ["Here a carrier lies mainly on the film's atoms beyond the defect's first neighbours at charge 0, in a trap that the film has anyway or that the defect made."]}, {"charges": "−1/−2", "above_valence_edge_in_hse06_ev": 3.79, "below_conduction_edge_in_hse06_ev": 0.69, "above_valence_edge_in_r2scan_ev": 3.06, "notes_on_hse06": ["Here a carrier lies mainly on the film's atoms beyond the defect's first neighbours at charge −2, in a trap that the film has anyway or that the defect made."]}, {"charges": "−2/−3", "above_valence_edge_in_hse06_ev": 3.6, "below_conduction_edge_in_hse06_ev": 0.87, "above_valence_edge_in_r2scan_ev": 3.0, "notes_on_hse06": ["Here a carrier lies mainly on the film's atoms beyond the defect's first neighbours at charge −2, in a trap that the film has anyway or that the defect made."]}, {"charges": "−1/−3", "above_valence_edge_in_hse06_ev": 3.7, "below_conduction_edge_in_hse06_ev": 0.78, "above_valence_edge_in_r2scan_ev": 3.03}], "vertical_levels": [{"from_charge": "−3", "to_charge": "−2", "above_valence_edge_in_hse06_ev": 2.33, "below_conduction_edge_in_hse06_ev": 2.15}], "states_in_hse06": [{"charge": "0", "unpaired_electrons": 1, "carriers": "some trapped elsewhere in the film", "lowest_of_the_charges_tried_at_fermi_levels": "below 0.69 eV", "formation_energy_in_r2scan_ev": 4.65, "bonds_of_the_added_In": "N at 1.99, N at 2.02, N at 2.06, N at 2.13 Å", "atoms_with_most_spin": [{"atom": "N53", "spin": 0.73, "from_the_added_atom_angstrom": 6.5, "bonds": "Si at 1.71, Si at 1.73 Å"}, {"atom": "N47", "spin": 0.1, "from_the_added_atom_angstrom": 4.6, "bonds": "Si at 1.71, Si at 1.72, Si at 1.79 Å"}], "other_minima": [{"uncorrected_energy_over_this_in_hse06_ev": 0.39, "unpaired_electrons": 1}, {"uncorrected_energy_over_this_in_hse06_ev": 0.59, "unpaired_electrons": 1}], "unpaired_electrons_tried_in_either_method": [1], "starts": {"HSE06": 3, "r²SCAN": 8}, "largest_force_ev_per_angstrom": 0.04, "relaxed_positions_of_atoms_that_moved_over_0.15_angstrom": {"N5": [4.84, 1.64, 7.85], "N33": [9.47, 1.89, 0.51], "N41": [4.43, 7.02, 9.55], "N42": [4.76, 9.22, 8.56], "N49": [7.59, 0.08, 9.45], "N50": [6.98, -0.33, 6.21]}}, {"charge": "−1", "unpaired_electrons": 0, "lowest_of_the_charges_tried_at_fermi_levels": "above 0.69 eV and below 3.70 eV", "formation_energy_in_r2scan_ev": 4.84, "correction_included_in_hse06_ev": 0.07, "bonds_of_the_added_In": "N at 1.98, N at 2.02, N at 2.05, N at 2.12 Å", "unpaired_electrons_tried_in_either_method": [0], "starts": {"HSE06": 1, "r²SCAN": 7}, "largest_force_ev_per_angstrom": 0.014, "relaxed_positions_of_atoms_that_moved_over_0.15_angstrom": {"N5": [4.83, 1.64, 7.84], "N41": [4.43, 7.02, 9.56], "N42": [4.74, 9.21, 8.55], "N49": [7.56, 0.08, 9.44], "N50": [6.99, -0.34, 6.22]}}, {"charge": "−2", "unpaired_electrons": 1, "carriers": "some trapped elsewhere in the film", "formation_energy_in_r2scan_ev": 7.89, "correction_included_in_hse06_ev": 0.58, "bonds_of_the_added_In": "N at 2.00, N at 2.06, N at 2.09, N at 2.10 Å", "atoms_with_most_spin": [{"atom": "Si94", "spin": 0.5, "from_the_added_atom_angstrom": 3.0, "bonds": "N at 1.76, N at 1.78, N at 1.79, N at 2.03 Å"}, {"atom": "N49", "spin": 0.13, "from_the_added_atom_angstrom": 2.1, "bonds": "Si at 1.69, Si at 1.71, Si at 2.03, In at 2.10 Å"}], "unpaired_electrons_tried_in_either_method": [1], "starts": {"HSE06": 2, "r²SCAN": 13}, "largest_force_ev_per_angstrom": 0.013, "relaxed_positions_of_atoms_that_moved_over_0.15_angstrom": {"N5": [4.84, 1.61, 7.89], "N20": [1.92, 8.05, 8.73], "N33": [9.46, 1.98, 0.46], "N42": [4.51, 9.2, 8.21], "N49": [7.73, 0.25, 9.33], "N50": [6.97, -0.3, 6.28], "N56": [4.78, 7.32, 6.37], "Si94": [6.91, 10.0, 0.24], "Si106": [5.16, 7.66, 8.04]}}, {"charge": "−3", "unpaired_electrons": 0, "carriers": "on or beside the defect", "lowest_of_the_charges_tried_at_fermi_levels": "above 3.70 eV", "formation_energy_in_r2scan_ev": 10.89, "correction_included_in_hse06_ev": 1.48, "bonds_of_the_added_In": "N at 2.06, N at 2.12, N at 2.16, N at 2.19, Si at 2.66 Å", "other_minima": [{"uncorrected_energy_over_this_in_hse06_ev": 1.04, "unpaired_electrons": 2, "carriers": "some trapped elsewhere in the film"}], "unpaired_electrons_tried_in_either_method": [0, 2], "starts": {"HSE06": 2, "r²SCAN": 20}, "largest_force_ev_per_angstrom": 0.026, "relaxed_positions_of_atoms_that_moved_over_0.15_angstrom": {"N5": [4.88, 1.54, 7.93], "N14": [6.01, 8.82, 1.35], "N17": [8.96, 1.65, 7.2], "N20": [1.85, 8.04, 8.76], "N33": [9.5, 2.01, 0.54], "N38": [6.8, 7.37, 7.6], "N42": [4.32, 9.17, 8.0], "N49": [7.94, 0.46, 9.16], "N50": [6.93, -0.26, 6.39], "N56": [4.75, 7.23, 6.32], "N62": [2.58, 0.23, 8.92], "Si76": [7.85, 1.6, 10.34], "Si80": [3.02, 9.32, 9.03], "Si94": [6.77, 9.93, 0.19], "Si106": [5.08, 7.66, 7.97], "In112": [6.03, -0.18, 8.38]}}]}